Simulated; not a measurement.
{"formula": "BeGeN2", "space_group": "Pna2_1", "property": "point defect", "of": {"defect": "C on N's site", "site": ["N", "4a", 0.0892, 0.6326, 0.3856]}, "method": {"name": "r²SCAN supercell at one k-point, searched from several starting structures in PBEsol, corrected for its size, and set against HSE06's band edges", "program": "VASP 6.6.1, with our DFT code for the band edges and the permittivity, and pydefect 0.10.1 for the correction", "known_error": "Twenty-four acceptors' levels were 0.26 eV from measured ones on average, and mostly too deep; formation energies were 0.5 eV off for Schottky and Frenkel pairs, nearly all in halides, and a like calculation of neutral oxygen vacancies was 0.8 eV off."}, "notes": ["The remaining notes are on the crystal's structure and ground state.", "The gap in r²SCAN is typically 20 to 30% too narrow, by our tests."], "caution": "Some of these results are doubtful; see the notes after them.", "values": {"host_band_gap_eV": 5.03, "stable_charges": [1, 0, -1], "transition_levels": [{"charges": "+1/0", "above_valence_band_eV": 0.36, "below_conduction_band_eV": 4.66}, {"charges": "0/-1", "above_valence_band_eV": 1.58, "below_conduction_band_eV": 3.44}], "formation_energy_with_fermi_level_at_valence_band_top_eV": {"+1": 2.87, "0": 3.23, "-1": 4.82}, "formation_energy_with_fermi_level_in_mid_gap_eV": 2.3, "growth_for_these_energies": {"chemical_potentials_from_elements_at_0_K_eV": {"C": 0.0, "N": -0.77}, "in_equilibrium_with": ["elemental C", "elemental Ge", "solid Be₃N₂ from the Materials Project"]}, "unpaired_electrons": {"+1": 0, "0": 1, "-1": 0}, "capture_of_a_carrier": {"charge_before": 0, "captures": "electron", "zero_phonon_line_eV": 3.44, "relaxation_energy_eV": 0.83, "mean_phonon_energy_meV": 84, "huang_rhys_factor": 9.9, "classical_barrier_to_nonradiative_capture_eV": 2.04, "emission_peak_if_radiative_eV": 2.61, "emission_width_at_300_K_eV": 0.65}}, "structure": {"cell": {"a": 5.144, "b": 5.906, "c": 4.838}, "sites": [["Be", "4a", 0.0803, 0.1251, 0], ["Ge", "4a", 0.09, 0.6246, -0.0002], ["N", "4a", 0.0739, 0.1171, 0.366], ["N", "4a", 0.0892, 0.6326, 0.3856]], "relaxed_in": "r²SCAN", "starting_structure": "a calculated one from the Materials Project"}, "ground_state": {"method": "r²SCAN", "program": "our DFT code", "energy_above_hull_meV_per_atom": 0, "magnetic_order": "none"}, "notes_on_the_results": {"notes": ["Charges from +1 to −1 were calculated, in a supercell of 128 atoms whose images lie 11.3 Å apart. There, at one mean-value k-point, away from Γ, VASP relaxed seven defect structures with PBEsol, and then, with r²SCAN, the best at each charge that the defect held. A relaxation stops, often at its first step in the second functional, once it is predicted to gain under 4 meV more in the first or 8 meV in the second, and that gain is counted. One that runs out of steps may have up to 50 meV left. The size correction (after Kumagai and Oba) uses a static permittivity of 8.6 to 9.8 by axis. Of two sites it is on the one that is lowest at a charge of −1, by 0.12 eV in PBEsol. Its other charges were started only there, and on another site its levels may differ.", "Aligned by the mean electrostatic potential, HSE06's valence-band top lies 0.60 eV below r²SCAN's, and its conduction-band bottom 0.24 eV above r²SCAN's, whose gap is 4.18 eV with the supercell's settings. Unless it is said below, a deep level stays put while those edges move, so its depth changes by that edge's shift.", "At a charge of −1, it has 2 Be at 1.76 Å and 2 Ge at 1.86 Å, where N had 2 Be at 1.78 Å and 2 Ge at 1.86 Å. At a charge of 0, with one unpaired electron and 51% of the atoms' spin on one C, it has 2 Be at 1.83 to 1.93 Å and 2 Ge at 1.91 Å, where N had 2 Be at 1.78 Å and 2 Ge at 1.86 Å. At a charge of +1, it has 2 Be at 1.78 to 2.10 Å and 2 Ge at 1.91 Å, where N had 2 Be at 1.78 Å and 2 Ge at 1.86 Å.", "By these energies the crystal can't form from N₂ at 1000 K and 1 bar (−1.03 eV for N), so the growth that needs the least of that gas is taken, whether or not it is the best.", "At a charge of 0 the defect can capture an electron from the conduction-band bottom, which frees 3.44 eV. The atoms then move, by 1.4 amu^½ Å in mass-weighted distance, and give 0.83 eV to phonons, so the emission peaks at 2.61 eV. Of that relaxation, 0.18 eV is the correction for the cell's size, mostly for the ions' polarisation beyond it. The motion and its forces are only those within the cell. By the forces that set off that motion, the phonons' mean energy is 84 meV, and so the Huang–Rhys factor is 9.9. That makes the band 0.62 eV wide at half its height in the cold, and 0.65 eV at 300 K. The two states' parabolas cross 2.0 eV up, which is the classical barrier to capture without light. Any error in HSE06's gap passes into these energies. Stiff modes rule the phonons' mean energy, so the Huang–Rhys factor is a lower bound. In our tests in GaN, this method's emission peaks were 0.15 to 0.9 eV too low.", "With the Fermi level less than 0.21 eV below the conduction-band bottom its energy is below zero, so it would form until it had pushed the Fermi level back.", "The level (+1/0) lies inside r²SCAN's own valence band, and would leave the gap if it moved with that edge to HSE06's. Only the nearest neighbours are listed, so longer bonds may be left out. HSE06 often makes so wide a gap too narrow, by a few tenths of an eV or, in the widest, by over 2 eV, so levels may lie further from one edge or both than is given, and one just inside the true gap may be missed. The edges' error also passes into the formation energies of charged states, and of those with a shallow or localised carrier."]}, "run_times": {"this_property": ["Our DFT code, r²SCAN single point (16 atoms, 72 k-points): 6 s on 4 vCPUs (AMD EPYC).", "Our DFT code, HSE06 single point (16 atoms, 36 k-points): 20 s on 16 vCPUs (AMD EPYC).", "Our DFT code, r²SCAN single point with band energies (16 atoms, 128 k-points, bands at 4 k-points): 9 s on 4 vCPUs (AMD EPYC).", "Our DFT code, r²SCAN DFPT Γ-point phonons, permittivity and Born charges with their ground state (16 atoms, 72 k-points, further k-points of its own for the field's response): 29 s on 16 vCPUs (AMD EPYC).", "pydefect, finite-size charge corrections, 9 runs: 2 to 3 s each on 4 vCPUs (AMD EPYC), summing to 26 s.", "Its runs, timed or not, include those on the perfect crystal, and any on an element, but not those behind its hull of competing phases."]}}